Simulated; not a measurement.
{"film": "amorphous InGaZnO₄", "defect": "one added H", "series": "Added H atoms in amorphous InGaZnO₄, from site to site", "method": "Plane-wave PAW DFT in our DFT code, at the one k-point (¼, ¼, ¼) and at the film's own fixed lattice. r²SCAN found the structures, with the middle of a smooth cutoff at 330 eV in the searches and then at 540 eV. HSE06, DD-PBE0 and HISS are single points at those structures, at 510 eV. DD-PBE0 has 1/ε∞ = 0.276 of exact exchange, by the film's calculated ε∞, and HISS is a double range-separated hybrid. An even number of electrons was relaxed without spin, and then tested for a lower magnetic state in r²SCAN, but in the hybrids only at saddles with a narrow gap. \"HSE06, relaxed\" is no single point, but has each structure converged again in HSE06. At each charge DFT relaxed starting structures about the site, and for a full shell that stayed there a learned potential proposed more. The lowest form at the site was taken, which needn't be the lowest in the cell. Where hops were searched, it then settled, step by step, into any lower minimum that it reaches with its electrons kept, either over less than 0.2 eV or, if that minimum is no hop away, by a way no higher than its lowest hop. Values are for the settled form unless they say otherwise. H was searched throughout one sphere, of radius 3.5 Å about an O, so its forms lie at different places. At +1 it's a hydroxyl. At −1 it was searched as H⁻ on metal, and separately as a hydroxyl beside two electrons that metals trap within 4.2 Å of the H, and a level takes the lower of those in each method unless it says otherwise. That second search mostly began by drawing two metals together as the O between them made way. It had no learned potential, hops or settling, so how fast its form arises is unknown, and charge 0 wasn't started from it. A formation energy has the Fermi level at the conduction edge, counts O from ½O₂ and H from ½H₂ at rest, and has Kumagai and Oba's correction for a charge's images. A level (q/q′) is the Fermi level at which those charges tie. Levels are counted from the same method's conduction edge in the perfect cell, with its atoms at rest, so a negative one is in the gap and a positive one in the band. That edge is at Γ, from a 2×2×2 mesh. Electrons that spread over more than a quarter of the atoms are the band's, and give no value. Atoms' shares and charges, lengths and harmonic wavenumbers are r²SCAN's. A free energy adds the ideal gas and three modes for each atom that comes or goes, and no other change in the film's vibrations or edges. To see whether the glass itself had relaxed, each full shell's form was undone, with any missing O put back in the best of up to 25 holes. A form one hop away wasn't, and may include such a gain. It's the end of one of the lowest few hops, and others may end lower. In, Ga and Zn count as bonded to O within 2.65, 2.35 and 2.5 Å, and to H within 2.45, 2.2 and 2.25. A bond to O is broken or made if it passes that by 0.15 Å on both sides. Coordinates are in Å from the O, the vacant site, the H or the middle of two H.", "film's_making": "The film is modelled by 8 cubic, periodic and stoichiometric cells of 168 atoms, with no surface and no hydrogen of their own. A learned potential cooled each from a melt, at 10 K/ps from 1,900 to 700 K, at no pressure. r²SCAN relaxed the cells to zero pressure, though a cube keeps a shear stress of about 1 GPa, and aged them: it put a vacancy (neutral, and +2) or a proton at each O, or a hydride beside each metal atom, relaxed, undid that and relaxed again, and kept any form that was over 0.04 eV lower with no O–O or metal–metal bond. A wider search can still find lower ones. A sputtered or ALD film isn't made so, and its structure may differ.", "known_errors": "At 34 sites r²SCAN's search was repeated with twice the effort and another seed. Of their 60 forms, 49 kept their energy within 0.05 eV. Seven came out lower, by up to 0.4 eV (about 30% of r²SCAN's gap), and four higher, by up to 0.75. Forms in five compositions were relaxed again in cells eight times as large, in r²SCAN at the lower cutoff and with no new search. Some bare vacancies then gave their electrons to the band, and fell by 0.4 to 1.5 eV (30% of r²SCAN's gap or more), so the small cell can hold forms that a film wouldn't. They were all three neutral ones whose filled level lay within 0.3 eV of the conduction edge, three of 13 from there to 0.7, and seven of nine at +1 within 0.6, but none of 13 deeper forms. With electrons kept at the defect, 39 levels moved by 0.05 eV (root mean square; 4% of that gap), and 81 formation energies by 0.06, but 20 others, in which more than five atoms move over 0.5 Å, by 0.18 (15%). At the same structures, 16 r²SCAN levels differed in VASP by 0.04 eV, and 40 formation energies by 0.07 (root mean squares; 3 and 5% of the gap). From each method's conduction edge, 29 levels lay on average 0.57 eV higher in r²SCAN than in the RPA with G₀W₀'s edge, and 0.40 higher in HSE06 (19 and 14% of G₀W₀'s gap). DD-PBE0's and HISS's differed from the RPA's by 2 and 5% of it (root mean squares), though their gaps are 17% wider. Those tests were made before the hydroxyl was searched at −1. With about twice the starts its energy stayed within 0.05 eV at 17 of 24 sites, fell at six, by up to 0.3 eV (about 25% of r²SCAN's gap), and rose at one, by 0.4. A site then also starts from the whole cell's other minima, which lowered about one in eight, by a median of 0.3 eV and up to 1.2. Others may be missed by as much. In cells eight times as large, 20 forms with two electrons trapped beside one H were relaxed again too. Five of the nine whose filled level lay over r²SCAN's conduction edge or within 0.3 eV of it gave them to the band, but none of 11 deeper ones. With their electrons kept, their levels moved by 0.05 eV (root mean square; 3% of r²SCAN's gap). With the hydroxyl, 13 r²SCAN levels differed in VASP by 0.02 eV (2% of the gap), and 11 lay on average 0.57 eV over the RPA's, HSE06's 0.36 over, DD-PBE0's 0.04 under and HISS's 0.06 over (19, 12, 1 and 2% of G₀W₀'s gap). The correction for images puts its whole charge at the H, which by a model of two point charges lowers its level by about 0.02 eV.", "lab_check": "We found no measured thermodynamic level or formation energy of this defect in an amorphous film, so those and their trends with composition are unchecked. r²SCAN and HSE06 make H a shallow donor in crystalline ZnO, In₂O₃ and β-Ga₂O₃, as H or muonium is observed to be, while DD-PBE0 and HISS put its (+1/−1) level 0.3 eV under β-Ga₂O₃'s conduction edge. In dense amorphous InGaZnO₄ each method makes the lowest H⁺ stabler than the lowest H⁻ up to the conduction edge, in all eight cells, and in HSE06 no neutral atom was stable at any of 58 sites, as measured carriers and muons imply. A hydroxyl beside two trapped electrons, which was searched after that check, is stabler than the cell's lowest H⁺ at the edge in one of them in DD-PBE0 and HISS, and in none in r²SCAN or HSE06. With no bar set, H⁻'s filled level there (at the 50 or so sites where it stood out from the valence band) was on average 27% shallower in HSE06 than a measured state that grows with H but may be OH's, and 3 to 6% deeper in HISS and DD-PBE0. Five of hydrogen's harmonic wavenumbers in crystalline ZnO and In₂O₃ were 5.3% from measured ones in r²SCAN (root mean square, with the stretches' anharmonicity taken out), which just misses our bar of 5%. HSE06's gap of amorphous InGaZnO₄ is 21% under measured ones, and DD-PBE0's and HISS's are 8 to 9% over.", "cell": {"atoms": "In24 Ga24 Zn24 O96", "side_Å": 12.92, "film's_density_g/cm³": 5.84}, "site": "cell 3, site 109, an O that was chosen at random, apart from its cell's others", "cell's_gap_eV": {"r²SCAN": 1.26, "HSE06": 2.38, "DD-PBE0": 3.33, "HISS": 3.27, "HSE06, relaxed": 2.4}, "calculated_static_permittivity_in_the_correction": 13.1, "charges": [{"charge": "+1", "starting_structures": "50, of which 9 went to another place or bonding", "hydrogen_is": "a hydroxyl", "hydrogen": [{"nearest_O_Å": 0.97, "next_O_Å": 2.12, "between_those_O_Å": 2.92, "nearest_O's_metals": "Zn at 2.03 Å (5 O), In at 2.19 Å (6 O)", "Bader_charge_e": 0.58}], "from_the_chosen_site_Å": 3.49, "film's_change": {"furthest_move": "Ga by 1.05 Å", "move_over_0.5_Å": "1 Ga and 1 O", "bonds_broken": "1 In–O and 1 Ga–O", "bonds_made": "2 Ga–O"}, "atoms_within_3.5_Å_xyz": "H 0.00 0.00 0.00; O -0.53 -0.63 0.51; O 2.02 0.64 -0.15; O -0.29 2.13 -0.94; Zn 0.09 -2.55 0.40; In -2.41 -1.20 -0.45; Ga 2.53 -0.83 -1.09; Ga -1.98 2.08 -0.30; O 1.11 1.66 2.17; In 1.43 2.58 0.18; O -1.29 -0.94 -2.50; O 1.30 -2.27 -1.45; In 2.65 0.14 1.81; Ga 0.41 -1.45 -2.86; Ga -0.67 1.57 2.75; O -3.05 0.72 -0.82; O -2.00 2.02 1.56; O 1.67 -0.06 -2.79; In 0.78 1.84 -2.77; O 2.90 -1.75 0.71", "H's_wavenumbers_cm⁻¹": [3656, 822, 735], "formation_energy_eV": {"r²SCAN": -1.37, "HSE06": -1.19, "DD-PBE0": -0.8, "HISS": -0.84, "HSE06, relaxed": -1.14}, "of_which_the_images'_correction_in_r²SCAN_eV": 0.06, "to_add_for_a_free_energy_eV": {"for its H, against 0.05 bar of H₂": {"100 °C": 0.44}}}, {"charge": "0", "searched_without": "any start from the hydroxyl beside trapped electrons, which with one electron may be a form too, and the lowest", "starting_structures": "2, of which 2 gave electrons to the conduction band", "no_form": "r²SCAN found none here, and the hybrids weren't tried."}, {"charge": "−1", "searched_as": "H⁻ on metal", "starting_structures": "45, of which 4 went to another place or bonding and 13 gave electrons to the conduction band", "hydrogen_is": "H on metal", "hydrogen": [{"nearest_O_Å": 2.413, "its_metals": "Zn at 1.78 Å (4 O), Ga at 1.80 Å (4 O), In at 2.08 Å (5 O)", "Bader_charge_e": -0.52}], "from_the_chosen_site_Å": 2.52, "film's_change": {"furthest_move": "O by 0.52 Å", "move_over_0.5_Å": "1 O", "bonds_made": "1 Ga–O"}, "atoms_within_3.5_Å_xyz": "H 0.00 0.00 0.00; Zn -0.89 1.37 0.70; Ga 1.58 -0.61 -0.61; In -1.50 -1.11 -0.93; O 0.44 -1.62 -1.74; O 1.74 -1.26 1.12; O -0.39 2.14 -1.34; O -2.57 0.44 0.06; O 0.72 2.29 1.26; In 0.01 -1.38 2.36; O -1.56 -2.05 0.97; O 2.48 1.07 -0.53; O -1.18 0.48 2.56; Zn 1.33 2.75 -0.62; O -1.79 -0.38 -2.94; Zn -1.29 1.50 -2.88", "H's_wavenumbers_cm⁻¹": [1511, 1074, 724], "highest_filled_Kohn–Sham_level_with_over_8%_on_H,_where_near_or_over_the_valence_edge_eV": {"r²SCAN": -0.83, "HSE06": -1.75, "DD-PBE0": -2.66, "HISS": -2.51, "HSE06, relaxed": -1.77}, "formation_energy_eV": {"r²SCAN": 1.57, "HSE06": 1.45, "DD-PBE0": 1.05, "HISS": 1.19, "HSE06, relaxed": 1.44}, "of_which_the_images'_correction_in_r²SCAN_eV": 0.1, "a_lower_form_one_hop_away": {"hop": "H moves among the metals", "barrier_in_r²SCAN_eV": 0.31, "formation_energy_eV": {"r²SCAN": 1.17, "HSE06": 1.02, "DD-PBE0": 0.63, "HISS": 0.8, "HSE06, relaxed": 1.01}}, "to_add_for_a_free_energy_eV": {"for its H, against 0.05 bar of H₂": {"100 °C": 0.32, "250 °C": 0.44}}}, {"charge": "−1", "searched_as": "a hydroxyl beside two trapped electrons", "starting_structures": "102, of which 45 gave electrons to the conduction band, 12 went to another place or bonding and 2 trapped their charge elsewhere in the film", "hydrogen_is": "a hydroxyl", "hydrogen": [{"nearest_O_Å": 0.973, "next_O_Å": 1.95, "between_those_O_Å": 2.88, "nearest_O's_metals": "Zn at 2.02 Å (5 O), Zn at 2.06 Å (5 O), In at 2.22 Å (6 O)", "Bader_charge_e": 0.59}], "trapped_electrons": {"of_the_highest_filled_level": "In with 4 O has 19% (and gains 0.73 e), Ga with 3 O has 13% (and gains 0.49 e)", "closest_of_those_metals": "In–Ga at 2.59 Å, against 3.49 in the perfect film"}, "from_the_chosen_site_Å": 3.29, "film's_change": {"furthest_move": "O by 2.18 Å", "move_over_0.5_Å": "5 O, 1 Zn, 1 In and 1 Ga", "bonds_broken": "2 In–O, 2 Ga–O and 2 Zn–O", "bonds_made": "2 In–O, 2 Ga–O and 2 Zn–O"}, "atoms_within_3.5_Å_xyz": "H 0.00 0.00 0.00; O 0.51 0.65 -0.51; O -0.48 -1.69 0.84; Zn -0.90 2.07 -0.82; O -1.57 1.56 1.03; Zn 1.63 1.65 0.90; Ga -0.76 -2.19 -0.93; Ga 1.18 -1.46 1.67; O 1.37 0.26 2.29; O 0.92 -1.90 -1.81; In 1.11 0.14 -2.58; O 2.59 -1.66 0.54; O -2.58 1.25 -1.59; O 0.32 2.24 -2.62", "H's_wavenumbers_cm⁻¹": [3559, 997, 841], "trapped_electrons'_Kohn–Sham_level_eV": {"r²SCAN": -0.62, "HSE06": -1.3, "DD-PBE0": -2.16, "HISS": -1.88, "HSE06, relaxed": -1.35}, "formation_energy_eV": {"r²SCAN": 0.88, "HSE06": 0.7, "DD-PBE0": 0.32, "HISS": 0.51, "HSE06, relaxed": 0.72}, "of_which_the_images'_correction_in_r²SCAN_eV": 0.1, "relaxed_at_+1,_in_r²SCAN_at_the_lower_cutoff": {"over_the_form_given_at_+1_eV": 0.9, "film's_furthest_atom_from_its_first_place_Å": 1.26}}], "level_(+1/−1)_from_the_conduction_edge_eV": {"r²SCAN": 1.12, "HSE06": 0.95, "DD-PBE0": 0.56, "HISS": 0.68, "HSE06, relaxed": 0.93}, "that_level_with_each_form_at_−1_eV": {"searched as H⁻ on metal": {"r²SCAN": 1.47, "HSE06": 1.32, "DD-PBE0": 0.93, "HISS": 1.02, "HSE06, relaxed": 1.29}, "searched as a hydroxyl beside two trapped electrons": {"r²SCAN": 1.12, "HSE06": 0.95, "DD-PBE0": 0.56, "HISS": 0.68, "HSE06, relaxed": 0.93}}, "that_level_with_the_lower_forms_one_hop_away_eV": {"r²SCAN": 1.12, "HSE06": 0.95, "DD-PBE0": 0.56, "HISS": 0.68, "HSE06, relaxed": 0.93}, "stable_charge_at_the_conduction_edge,_before_any_hop": {"r²SCAN": "+1", "HSE06": "+1", "DD-PBE0": "+1", "HISS": "+1", "HSE06, relaxed": "+1"}, "those_methods_agree_on_it": true, "notes": ["At charge +1, the film doesn't go back once the defect is undone, but in r²SCAN stays 0.64 eV over where it began."], "note_on_the_runs": "A run of rough relaxations has up to four, with the time of all and the steps of the longest.", "run_times": ["rough r²SCAN relaxations of a search, in our DFT code, 49 runs (168 to 169 atoms): 67 to 2,640 s each on 4 vCPUs (AMD EPYC, Intel Xeon).", "relaxations with a learned potential, and not DFT, 2 runs (169 atoms): 7 to 9 s each on one shared H100.", "rough r²SCAN relaxations of a search, in our DFT code, 11 runs (168 to 169 atoms): 35 to 406 s each on 8 vCPUs (AMD EPYC).", "r²SCAN relaxation and single point, in our DFT code, 7 runs (168 to 169 atoms): 175 to 551 s each on 8 vCPUs (AMD EPYC, Intel Xeon).", "single points in HSE06, DD-PBE0, HISS, with the search for lower states, in our DFT code, 2 runs (169 atoms): 44 to 47 s each on one H100.", "HSE06 relaxation and single point, in our DFT code, 2 runs (169 atoms): 26 to 28 s each on one H100.", "r²SCAN force constants by finite differences, in our DFT code, 3 runs (169 atoms): 229 to 1,048 s each on 8 vCPUs (AMD EPYC, Intel Xeon).", "single points in HSE06, DD-PBE0, HISS, with the search for lower states, in our DFT code, 2 runs (168 to 169 atoms): 38 to 44 s each on one H200.", "HSE06 relaxation and single point, in our DFT code, 2 runs (168 to 169 atoms): 25 to 26 s each on one H200.", "the molecule H₂ in each method, in our DFT code (2 atoms): 114 s on 8 vCPUs (AMD EPYC).", "single points in r²SCAN, HSE06, DD-PBE0, HISS, with the search for lower states, in our DFT code (168 atoms): 125 s on one H200.", "single points in HSE06, with the search for lower states, in our DFT code (168 atoms): 37 s on one H200."]}